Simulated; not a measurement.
{"formula": "LiSn3I8", "space_group": "R-3m", "property": "Mössbauer parameters", "of": {"nucleus": "119Sn"}, "method": {"name": "r²SCAN+rVV10", "program": "dft", "known_error": "In our tests its isomer shifts missed 27 measured ones by 0.12 mm/s on average, and its splittings were typically a quarter off, and too large for tin(II)."}, "notes": ["The parameters are for atoms at rest. Velocities are for the γ ray of 23.87 keV. The splitting has the sign of eQVzz, for the excited level's tabulated quadrupole moment Q of −132 mb (Stone, IAEA, INDC(NDS)-0833, 2021).", "The isomer shift is against CaSnO₃ or SnO₂, from the density at the nucleus by a straight line that is fitted to the measured shifts of 27 sites. How well it ranks similar crystals hasn't been tested.", "Spin–orbit coupling is left out, which can move the gradients at and beside Sn and I. In our tests it moved some heavy elements' by next to nothing, and Bi's in Bi₂Se₃ by over half."], "caution": "The crystal's structure or ground state is in some doubt; see the notes after the results.", "structure": {"cell": {"a": 8.653, "c": 20.914}, "sites": [["Li", "3a", 0, 0, 0], ["Sn", "9e", 0.5, 0, 0], ["I", "6c", 0, 0, 0.2415], ["I", "18h", 0.1614, 0.8386, 0.0855]], "relaxed_in": "r²SCAN+rVV10", "starting_structure": "a calculated one from the Alexandria database"}, "values": {"sites": {"Sn": {"isomer_shift_mm_per_s": 3.7, "quadrupole_splitting_mm_per_s": -0.32, "Vzz_1e21_V_per_m2": {"from": 3.79, "to": 3.92}, "asymmetry": 0.11, "Vzz_axis": "towards a neighbouring I"}}}, "ground_state": {"method": "r²SCAN+rVV10", "program": "dft", "energy_above_hull_meV_per_atom": 21, "magnetic_order": "none"}, "notes_on_the_results": {"notes": ["By Löwdin's projections, Sn's valence shell holds 1.89 s and 1.77 p electrons, of which the p orbital along the axis of Vzz holds 0.57 electrons, and the two across it 0.60 each on average. These counts move charge from anions to cations, so they compare only between sites with like neighbours, and to about 0.03 electron. In our tests an imbalance of under 0.2 electron followed the gradient poorly. In a few test crystals an s electron was worth about +3.6 mm/s of shift, and a p electron −0.4.", "The remaining notes are on the crystal's structure and ground state.", "The crystal's relaxation began in space group C2/m with 12 atoms in the primitive cell, and ended within 0.03 Å of the higher symmetry of space group R-3m.", "The ground state's Fermi level lies about 0.2 eV below a gap of about 2.2 eV, with 1 hole between them for every 12 atoms.", "In our runs, under 1% of the halogen-rich crystals that began from a measured structure were metals without moments. So the real crystal may distort, split its valences or take moments, and have a gap, though HSE06 seldom opened one in such a metal's own structure."]}, "run_times": {"this_property": ["r²SCAN+rVV10 single point with electric field gradients, 2 runs (12 atoms): 30 s (192 k-points) and 1.8 min (432 k-points) on 16 vCPUs (Intel Xeon).", "r²SCAN+rVV10 single point (12 atoms, 192 k-points): 38 s on 16 vCPUs (Intel Xeon).", "Together these used 46 vCPU-minutes."]}}